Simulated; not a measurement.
{"formula": "Sr2GaSbO6", "space_group": "I4/m", "property": "point defect", "of": {"defect": "Fe on Ga's site"}, "method": {"name": "HSE06 supercell at one k-point, with the atoms held where r²SCAN left them after a search in PBEsol, and corrected for its size", "program": "VASP 6.6.1, with our DFT code for the band gap and the permittivities, and pydefect 0.10.1 for the correction", "known_error": "Twelve levels of V to Ni in five semiconductors, none an oxide or halide, lay 0.2 eV too near the valence band on average and up to 0.75."}, "notes": ["Charges from +3 to −3 were calculated, in a supercell of 60 atoms whose images lie 9.6 Å apart. There, at one mean-value k-point, away from Γ, VASP relaxed 32 defect structures with PBEsol, and then, with r²SCAN, the best at each charge that the defect held. A relaxation stops, often at its first step in the second functional, once it is predicted to gain under 4 meV more in the first or 8 meV in the second, and that gain is counted. One that runs out of steps may have up to 50 meV left. The size correction (after Kumagai and Oba) uses a static permittivity of 17.3 to 17.6 by axis.", "Only the nearest neighbours are listed, so longer bonds may be left out.", "The remaining notes are on the crystal's structure and ground state.", "The gap in r²SCAN is typically 20 to 30% too narrow, by our tests."], "caution": "Some of these results are doubtful; see the notes after them.", "values": {"host_band_gap_eV": 3.23, "stable_charges": [2, 1, 0], "transition_levels": [{"charges": "+2/+1", "above_valence_band_eV": 0.07, "below_conduction_band_eV": 3.17}, {"charges": "+1/0", "above_valence_band_eV": 0.27, "below_conduction_band_eV": 2.97}]}, "structure": {"cell": {"a": 5.535, "c": 7.961}, "sites": [["Sr", "4d", 0, 0.5, 0.25], ["Ga", "2a", 0, 0, 0], ["Sb", "2b", 0, 0, 0.5], ["O", "4e", 0, 0, 0.2513], ["O", "8h", 0.2151, 0.2847, 0]], "relaxed_in": "r²SCAN", "starting_structure": "a calculated one from the Materials Project"}, "ground_state": {"method": "r²SCAN", "program": "our DFT code", "energy_above_hull_meV_per_atom": 0, "magnetic_order": "none"}, "notes_on_the_results": {"notes": ["VASP then ran HSE06 on four of the defect's structures and on the perfect cell, with the atoms held. Those are the states that were stable in r²SCAN or might become so, with any other spin that lay lowest in PBEsol but that neither of the two could hold, and the hybrid hasn't tested any other charge. The valence-band top is the perfect cell's highest level, moved by r²SCAN's step from its k-point to the true top, and the gap of 3.2 eV is HSE06's by our DFT code. These values leave out spin–orbit coupling, which hardly changes the ground state's gap.", "As the Fermi level rises through the gap, the defect's charge goes from +2 to +1, then 0. (+2/+1) lies 0.07 eV above the valence-band top and 3.17 eV below the conduction-band bottom. (+1/0) lies 0.27 eV above the valence-band top and 2.97 eV below the conduction-band bottom. No negative state was found to be stable in the gap.", "Counting from the valence-band top, the study from r²SCAN's energies, in the same gap, has (+2/+1) at 0.85 eV; (+1/0) at 1.04 eV.", "At a charge of 0, with five unpaired electrons and 86% of the atoms' spin on one Fe, it has 6 O at 1.99 to 2.02 Å, where Ga had 6 O at 1.98 to 2.00 Å. At a charge of +1, with four unpaired electrons and 90% of the atoms' spin on one Fe, it has 6 O at 1.89 to 2.05 Å, where Ga had 6 O at 1.98 to 2.00 Å. At a charge of +2, with three unpaired electrons and 93% of the atoms' spin on one Fe, it has 6 O at 1.88 to 1.91 Å, where Ga had 6 O at 1.98 to 2.00 Å.", "In HSE06 some of the charge is in a band at a charge of +3, so that state is left out.", "Where Fe has a partly filled d or f shell, its levels are less sure, since its structures and spins come from semilocal functionals, and a hybrid too can misplace such a shell. That near the valence-band top, and at so high a charge, (+2/+1) may not lie in the gap at all, given the error of the correction for the cell's size.", "The charge +1 is stable by only 0.10 eV, which is within this method's error, so it may not be stable at all. HSE06 often makes so wide a gap too narrow, by a few tenths of an eV or, in the widest, by over 2 eV, so levels may lie further from one edge or both than is given, and one just inside the true gap may be missed."]}, "run_times": {"this_property": ["Our DFT code, HSE06 single point with band energies (10 atoms, 4×4×4 k-mesh, bands at 2 k-points): 12 s on 16 vCPUs (AMD EPYC).", "Our DFT code, r²SCAN single point with band energies (10 atoms, 6×6×6 k-mesh, bands at 4 k-points): 12 s on 4 vCPUs (Intel Xeon Platinum 8259CL).", "Our DFT code, r²SCAN DFPT Γ-point phonons, permittivity and Born charges with their ground state (10 atoms, 5×5×5 k-mesh, further k-points of its own for the field's response): 45 s on 4 vCPUs (AMD EPYC 9R45).", "pydefect, finite-size charge corrections, 38 runs: 2 to 4 s each on 4 vCPUs, summing to 94 s.", "Its runs, timed or not, include those on the perfect crystal, and the semilocal search for the defect's structures."]}}